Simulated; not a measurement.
{"material": "amorphous Zn₅₉Ga₂₇In₁₄ oxide", "family": "amorphous oxide semiconductors", "design": {"base": "Zn", "second": "Ga", "second_percent": 27, "third": "In", "third_percent": 14, "fourth": null, "fourth_percent": 0}, "nominal_atomic_percent": {"Ga": 12.24, "In": 6.35, "O": 54.65, "Zn": 26.76}, "method": "One cell of this glass, which learned potentials quenched from the melt and DFT then relaxed. One cell's values scatter about the glass's. Springs kept the hot anions from pairing. So fast a quench leaves more disorder than a real glass has, and the composition may really crystallise or unmix. VASP then calculated the cells in r²SCAN+rVV10 at one k-point, without spin. A cell counts as relaxed if no force is over 0.15 eV/Å. A learned potential proposes how the ions follow a strain or a field, and directions in which it slides are pinned. That can leave one cell's modulus a fifth too high. The moduli are Voigt's averages, an upper bound. Neighbours are counted within 1.32 times the cation's usual distance to its three nearest anions, and their means are over the cations. The mean bond length averages each kind of bond's median. The formation energy is from the elements' crystals and molecules, whose runs had their own cutoff and k-meshes, with no correction. The electrons' responses are plain r²SCAN's. ε∞ is from our DFT code, by perturbation theory on a 3×3×3 mesh, with the cells as VASP had relaxed them. The ions' part of κ is VASP's, with Born charges from a finite field at one k-point. The spectrum is VASP's, of independent electrons on a 3×3×3 mesh, with the empty bands raised by HSE06's shift. Tauc's line is fitted where α is 30,000 to 200,000 per cm, and no gap is given where it ends well below the cells' lowest transitions. The index is at 633 nm, from our DFT code's ε∞, with that spectrum's dispersion.", "check_against_measurements": {"summary": "Against measurements on dense films and bulk glasses of oxides and oxynitrides, this method's mean error, and its root-mean-square error in a change, were: density 1% low and 5% (45 cases); Young's modulus 18% low and 21% (29 cases); index 1% high and 3% (34 cases); dielectric constant κ 3% low and 37% (76 cases); Tauc gap 13% low and 23% (31 cases, and 1 with no value). Over amorphous materials of all sorts, they were 1% high and 2% for 50 bond lengths, and 1% high and 13% for 53 coordination numbers. No formation energy or thermal conductivity was compared. Those cases had ε∞ from VASP's finite field at one k-point, so the index and κ with our DFT code's ε∞ haven't been compared with measurements.", "properties": {"density": {"bar": "met", "least_change_taken_as_resolved": "12%"}, "Young's modulus": {"bar": "missed, with an error in a change of 21% (23% among films), against a bar of 11% and 64% for predicting no change", "least_change_taken_as_resolved": "26%"}, "refractive index": {"bar": "missed, with an error in a change of 4.1% among films, against a bar of 3.5% and 19% for predicting no change", "least_change_taken_as_resolved": "7%"}, "dielectric constant κ": {"bar": "missed, with an error in a change of 37% (45% among films), against a bar of 15% and 90% for predicting no change", "least_change_taken_as_resolved": "57%"}, "mean bond length": {"bar": "missed, with an error in a change of 2.7% among films, against a bar of 2% and 22% for predicting no change", "least_change_taken_as_resolved": "4%"}, "mean coordination number": {"bar": "missed, with an error in a change of 13% (15% among films), against a bar of 10% and 69% for predicting no change", "least_change_taken_as_resolved": "17%"}}}, "atoms_in_the_cell": {"Ga": 12, "In": 6, "O": 53, "Zn": 26}, "density_g_per_cm3": 5.678, "youngs_modulus_gpa": 95.202, "mean_coordination": 4.432, "mean_bond_length_angstrom": 1.975, "formation_energy_ev_per_atom": -1.722, "static_dielectric_constant": 14.384, "refractive_index": 2.072, "bulk_modulus_gpa": 92.758, "shear_modulus_gpa": 35.819, "electronic_dielectric_constant": 4.077, "hse06_gap_between_levels_at_gamma_ev": 2.429, "failures": [], "structure_from_the_learned_potential": {"cubic_cell_side_angstrom": 10.631, "positions_angstrom": {"Ga": [[1.677, 5.73, 1.374], [3.896, 6.041, 4.262], [9.534, 5.12, 2.894], [6.789, 4.464, 1.002], [10.558, 1.821, 5.756], [7.861, 3.495, 6.016], [4.972, 3.396, 4.488], [0.403, 8.826, 1.24], [2.464, 0.268, 0.162], [6.284, 7.835, 0.27], [1.162, 2.928, 3.142], [2.029, 3.452, 9.898]], "In": [[6.083, 8.964, 5.353], [3.075, 0.576, 4.446], [5.452, 1.083, 6.923], [5.373, 0.11, 2.175], [4.083, 5.725, 9.263], [2.492, 3.441, 6.648]], "O": [[9.132, 6.011, 8.978], [7.838, 9.051, 4.257], [3.229, 7.408, 8.203], [1.203, 2.897, 4.994], [0.43, 5.579, 3.845], [2.809, 10.078, 9.129], [5.411, 6.952, 5.021], [2.945, 2.051, 0.097], [2.153, 9.823, 5.914], [1.576, 7.667, 0.453], [10.078, 3.201, 2.462], [8.682, 3.454, 7.698], [5.895, 5.383, 8.28], [10.372, 5.541, 1.172], [6.393, 8.991, 9.469], [1.138, 4.879, 7.245], [5.084, 4.083, 0.387], [3.732, 4.462, 5.345], [0.219, 3.21, 9.677], [5.807, 1.463, 8.906], [10.246, 0.053, 5.32], [8.596, 0.521, 9.128], [4.533, 7.346, 10.588], [0.406, 8.826, 3.038], [0.675, 10.473, 0.404], [6.347, 8.902, 1.753], [7.561, 7.926, 6.889], [2.894, 6.675, 2.581], [7.668, 5.243, 5.558], [1.603, 1.099, 3.056], [7.175, 0.069, 6.412], [7.706, 4.111, 2.584], [9.268, 8.592, 0.651], [2.161, 4.01, 2.084], [6.613, 1.54, 1.391], [10.304, 7.444, 5.991], [2.311, 5.21, 10.346], [7.957, 3.511, 10.461], [5.13, 4.861, 3.252], [4.297, 2.131, 3.317], [2.541, 6.975, 5.205], [3.485, 1.563, 6.359], [3.372, 3.636, 8.568], [6.161, 2.749, 5.721], [8.829, 0.405, 2.817], [8.446, 6.609, 3.163], [3.554, 10.026, 1.364], [4.784, 9.504, 6.957], [0.732, 1.673, 7.432], [4.843, 10.171, 4.112], [0.026, 8.808, 8.355], [7.205, 6.228, 0.467], [8.916, 2.342, 5.062]], "Zn": [[0.831, 5.863, 5.709], [8.324, 0.274, 4.85], [7.554, 4.7, 8.902], [4.668, 2.643, 9.736], [7.424, 9.659, 8.035], [3.434, 8.097, 1.339], [9.104, 6.686, 0.201], [9.741, 1.931, 8.523], [6.414, 6.291, 6.694], [1.348, 7.386, 3.736], [8.798, 7.482, 4.844], [0.021, 0.082, 3.325], [4.001, 3.476, 1.881], [9.793, 3.642, 0.577], [7.253, 1.453, 10.218], [9.85, 9.897, 9.771], [8.175, 9.159, 2.325], [9.278, 7.431, 7.701], [2.277, 0.371, 7.51], [1.72, 8.164, 9.137], [6.829, 5.729, 3.79], [0.351, 9.228, 6.339], [4.53, 8.932, 8.873], [8.206, 2.191, 2.59], [10.275, 4.637, 8.291], [3.279, 8.268, 6.422]]}}, "structure_relaxed_by_dft": {"cubic_cell_side_angstrom": 10.601, "positions_angstrom": {"Ga": [[1.681, 5.724, 1.352], [3.868, 6.029, 4.21], [9.476, 5.105, 2.866], [6.73, 4.441, 1.035], [10.529, 1.823, 5.73], [7.858, 3.533, 5.956], [4.976, 3.403, 4.391], [0.388, 8.788, 1.239], [2.463, 0.282, 0.215], [6.272, 7.816, 0.294], [1.155, 2.92, 3.121], [2.018, 3.431, 9.836]], "In": [[6.089, 8.937, 5.391], [3.068, 0.55, 4.418], [5.449, 1.112, 6.86], [5.418, 0.102, 2.206], [4.077, 5.702, 9.251], [2.505, 3.433, 6.603]], "O": [[9.1, 5.991, 8.95], [7.855, 8.957, 4.332], [3.241, 7.386, 8.182], [1.207, 2.902, 4.972], [0.366, 5.564, 3.868], [2.798, 10.063, 9.14], [5.396, 6.936, 4.996], [2.96, 2.07, 0.134], [2.15, 9.788, 5.887], [1.585, 7.647, 0.454], [10.043, 3.156, 2.426], [8.654, 3.458, 7.654], [5.857, 5.327, 8.234], [10.346, 5.523, 1.165], [6.372, 9.03, 9.51], [1.171, 4.863, 7.257], [5.042, 4.083, 0.346], [3.714, 4.441, 5.266], [0.207, 3.175, 9.638], [5.812, 1.438, 8.853], [10.22, 0.058, 5.291], [8.574, 0.526, 9.112], [4.52, 7.316, 10.568], [0.347, 8.793, 3.042], [0.663, 10.466, 0.449], [6.318, 8.826, 1.826], [7.495, 7.914, 6.954], [2.87, 6.679, 2.585], [7.7, 5.31, 5.506], [1.605, 1.086, 3.024], [7.176, 0.101, 6.398], [7.698, 4.117, 2.61], [9.229, 8.557, 0.636], [2.166, 4.029, 2.104], [6.576, 1.58, 1.394], [10.279, 7.405, 6.016], [2.296, 5.19, 10.292], [7.915, 3.498, 10.446], [5.141, 4.877, 3.179], [4.299, 2.093, 3.266], [2.518, 6.948, 5.195], [3.481, 1.556, 6.313], [3.37, 3.601, 8.521], [6.156, 2.788, 5.664], [8.743, 0.353, 2.808], [8.414, 6.657, 3.084], [3.57, 10.015, 1.41], [4.767, 9.506, 6.96], [0.748, 1.673, 7.407], [4.872, 10.156, 4.145], [0.036, 8.8, 8.341], [7.172, 6.191, 0.455], [8.898, 2.359, 5.004]], "Zn": [[0.834, 5.831, 5.718], [8.297, 0.253, 4.82], [7.524, 4.692, 8.893], [4.687, 2.641, 9.659], [7.398, 9.679, 8.052], [3.442, 8.092, 1.352], [9.072, 6.657, 0.192], [9.705, 1.925, 8.467], [6.38, 6.271, 6.682], [1.308, 7.37, 3.746], [8.77, 7.338, 4.879], [10.592, 0.101, 3.276], [3.929, 3.33, 1.769], [9.755, 3.629, 0.554], [7.238, 1.455, 10.199], [9.834, 9.886, 9.762], [8.18, 8.936, 2.407], [9.241, 7.448, 7.713], [2.288, 0.356, 7.49], [1.727, 8.141, 9.108], [6.784, 5.807, 3.738], [0.341, 9.198, 6.302], [4.522, 8.93, 8.87], [8.195, 2.175, 2.593], [10.248, 4.628, 8.264], [3.283, 8.236, 6.401]]}}, "run_times": ["r²SCAN response to a field in our DFT code, 4 runs (97 atoms): 25 to 27 s each on one H100."]}